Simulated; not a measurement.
{"material": "amorphous SiO₂/largely crystalline HfO₂ with an oxide layer of Th, at 3.6×10¹⁴ cations/cm²", "family": "thinner and thicker dipole layers between amorphous silica and largely crystalline hafnia", "design": {"dopant": "Th", "codopant": null, "share": 50, "cations": 4}, "added_cations_1e14_per_cm2": {"Th": 3.63}, "method": "Learned potentials made this structure. NEP89 quenched the two films, and PET-MAD relaxed them, and then, with every mass set to 25 u, melted the middle of the stack at 5000 K, held it at 3200 K for 4.5 ps, cooled it to 1400 K in 9 ps and then to 100 K, and relaxed it. r²SCAN at 500 eV (PAW, Γ point, dipole correction) then relaxed it for up to 12 steps, towards 0.12 eV/Å. Atoms tagged 0 stayed where the potentials put them, and those tagged 2 moved as one body. The undoped stacks' and crystalline oxides' values were calculated beforehand in the DFT code, with the same PAW files. A threshold shift is the vacuum step of a blank, which is the same stack with a layer of HfO₂, less this stack's. The blank's layer has as many cations as this one. What HSE06 adds to the blank is taken from a blank with eight. No cell was tested for whether bonds still join the silica to the hafnia.", "check_against_measurements": "At this dose the method failed its check. With La, Al and Y, mean shifts from the blank were 0.165 V off, where predicting no shift gives 0.166, though the three came out in the measured order. From the stack with no layer, which wasn't the check's zero, they were 0.05 V off. The measured values were interpolated or scaled from other doses, and the other elements and quantities are unchecked at this one. No measured shift was compared for Th.", "limits": "There is no silicon channel, gate metal or fixed charge, and the layer was put at the interface by hand. The potentials have no explicit long-range electrostatics. PET-MAD's energies favour large dipoles more than r²SCAN's do, so it probably exaggerates differences between layers. The slab's free faces can set its gap. The melt's height is fixed by an assumed volume for each oxide, which the added thickness mostly repeats.", "note": "This is one small glass. Its step scatters from glass to glass by 0.6 to 1.2 V, depending on the layer, so only the mean of many is a prediction. A state's shares are as the DFT code divides it among the atoms, and another division would give other shares.", "zero_of_the_shifts": "The blank only adds HfO₂ to HfO₂, which should shift nothing, yet its vacuum step lies 0.21 ± 0.05 V from that of the stack with no layer, for an unknown cause. So the zero of these shifts is unsure by about that much, and those from the blank were mostly more negative than the measured ones.", "threshold_shift_of_all_cells_V": {"mean": -0.391, "standard_error": 0.071, "cells": 128, "mean_from_the_stack_with_no_layer": -0.178}, "r2SCAN": {"vacuum_step_hafnia_less_silica_eV": 0.341, "slab_gap_eV": 3.503, "highest_filled_state_shares": {"O": 0.94, "Si": 0.0, "Hf": 0.05, "Th": 0.01}, "lowest_empty_state_shares": {"O": 0.7, "Si": 0.3, "Hf": 0.0, "Th": 0.0}, "threshold_shift_V": -2.074, "largest_force_left_eV_per_angstrom": 0.081, "dopants": {"Th": {"effective_coordination_number": 5.55, "oxygen_bond_angstrom": 2.316, "share_of_its_oxygens_on_Si": 0.44, "share_of_its_oxygens_on_Hf": 0.72}}, "Si_O_Si_bridges": 41, "oxygens_on_one_Si": 13, "O_O_bonds": 0}, "structure_from_the_learned_potentials": {"cell_angstrom": [10.5, 10.5, 28.0], "elements": "O O O O Si O O Si Si Si O O Si O O O O Si Si O O O O O Si Si O Si O O O O O Si Si Si O Si Si Si Si O O O O O O Si O O O O O O O O O O Si Si Si O O Si O O Si O O O Si O O O O O Hf O O Hf O O O O Hf O O O O O O O Hf O Hf O Hf O O Hf O O Hf Hf Hf Hf O Hf Hf O O Hf O O Hf O O O O O O Hf Hf O Hf O O O O O Hf Hf Hf O O Hf O Hf O O Hf O O O Th Th O O Th O O O O Th O O", "tags": "101101000001100010010001011001010111111110001101100101011110111010010001211112222122122111112211122211121112211212122121211121121212222212211222111111111111", "positions_angstrom": [[2.151, 7.941, 9.566], [8.428, 9.501, 7.338], [1.129, 2.827, 9.572], [1.174, 6.057, 13.838], [6.46, 1.243, 5.862], [8.732, 7.124, 11.885], [7.334, 5.438, 5.579], [0.918, 10.482, 6.376], [5.293, 10.36, 8.107], [8.407, 6.592, 6.037], [3.147, 2.494, 5.945], [0.896, 6.025, 16.507], [8.961, 8.211, 10.732], [2.041, 4.934, 5.915], [6.105, 4.55, 7.829], [6.341, 0.931, 7.454], [5.447, 0.132, 9.69], [0.314, 2.493, 8.189], [7.405, 8.448, 8.034], [0.905, 10.365, 10.057], [0.814, 1.424, 7.098], [8.409, 8.034, 5.207], [5.873, 8.886, 7.645], [4.801, 5.273, 10.03], [0.693, 5.272, 6.783], [5.338, 2.65, 13.041], [5.482, 1.457, 11.907], [3.574, 0.929, 5.99], [9.287, 2.164, 8.582], [4.859, 2.669, 9.545], [3.861, 0.274, 7.466], [6.649, 2.531, 13.986], [2.281, 0.068, 5.478], [1.042, 9.071, 9.148], [2.518, 6.804, 13.305], [0.865, 5.114, 15.127], [0.246, 2.368, 17.045], [1.128, 6.644, 9.528], [8.804, 2.451, 10.106], [8.363, 7.371, 13.499], [0.023, 0.253, 11.403], [7.872, 6.982, 7.529], [10.147, 10.115, 5.428], [5.003, 0.852, 5.192], [7.141, 8.453, 13.622], [10.316, 7.848, 9.675], [0.218, 3.897, 7.448], [5.768, 1.606, 10.344], [1.212, 3.338, 12.163], [9.927, 5.966, 6.012], [1.153, 6.205, 8.01], [5.574, 6.605, 12.392], [7.592, 0.254, 5.202], [2.026, 8.335, 13.103], [3.555, 4.084, 7.956], [7.238, 2.245, 10.159], [3.126, 5.959, 12.007], [3.66, 6.761, 14.443], [0.605, 3.84, 10.794], [6.264, 4.364, 6.197], [4.674, 5.506, 11.667], [9.472, 1.399, 11.11], [0.968, 5.434, 10.512], [4.898, 4.13, 8.869], [9.456, 3.86, 10.609], [6.743, 2.852, 5.747], [3.355, 4.049, 6.33], [9.89, 4.484, 14.914], [0.94, 9.397, 7.58], [4.732, 4.597, 5.642], [8.635, 9.6, 5.729], [7.775, 8.479, 9.657], [4.525, 9.509, 20.993], [5.14, 0.483, 15.452], [7.68, 6.014, 14.085], [5.392, 2.228, 17.72], [5.634, 6.666, 14.45], [7.294, 0.763, 22.752], [1.996, 9.507, 20.786], [0.754, 2.509, 22.375], [7.294, 7.765, 22.764], [5.62, 4.931, 15.648], [7.294, 4.258, 22.759], [4.85, 4.263, 22.801], [9.604, 0.853, 17.235], [4.85, 7.757, 22.804], [4.529, 2.511, 20.988], [8.456, 7.738, 19.102], [3.04, 0.717, 19.024], [8.345, 4.204, 19.205], [3.286, 4.271, 19.109], [2.952, 9.429, 16.988], [5.999, 2.51, 22.381], [9.772, 9.509, 20.996], [4.353, 4.15, 17.313], [8.047, 9.464, 16.996], [4.026, 0.81, 17.075], [4.852, 0.762, 22.804], [7.245, 6.018, 20.803], [5.997, 9.509, 22.384], [8.155, 5.877, 16.95], [3.565, 6.079, 17.276], [7.051, 9.341, 18.732], [0.749, 6.01, 22.377], [7.11, 2.633, 18.684], [1.683, 9.543, 18.657], [8.004, 2.288, 16.902], [3.411, 7.76, 21.272], [5.993, 6.01, 22.384], [3.185, 7.881, 19.162], [9.542, 7.926, 14.494], [8.658, 7.761, 21.286], [0.308, 9.577, 16.907], [7.244, 9.511, 20.799], [7.271, 5.934, 18.741], [4.528, 6.012, 20.984], [10.106, 4.263, 22.806], [5.949, 4.483, 18.476], [2.047, 7.763, 22.75], [2.999, 2.615, 17.105], [9.774, 6.013, 20.991], [1.914, 5.945, 18.616], [4.375, 7.992, 17.43], [0.708, 7.643, 18.652], [3.414, 4.261, 21.269], [5.667, 8.118, 15.824], [3.903, 2.391, 13.703], [2.001, 2.512, 20.786], [5.965, 7.518, 18.607], [2.047, 4.257, 22.744], [1.535, 2.559, 18.582], [3.416, 0.76, 21.27], [8.662, 4.262, 21.284], [10.107, 0.761, 22.804], [9.776, 2.513, 20.992], [0.752, 9.507, 22.376], [8.11, 0.754, 19.038], [8.664, 0.761, 21.281], [2.047, 0.758, 22.74], [2.019, 0.86, 15.089], [1.999, 2.41, 13.832], [1.998, 6.016, 20.791], [10.105, 7.758, 22.808], [7.249, 2.516, 20.798], [0.868, 9.644, 14.538], [7.047, 10.247, 15.021], [0.761, 4.388, 18.804], [0.452, 0.68, 18.9], [9.684, 7.543, 16.99], [0.9, 0.599, 12.686], [9.292, 0.425, 15.149], [1.944, 3.921, 15.067], [5.187, 4.076, 12.283], [7.841, 4.028, 15.356], [5.33, 9.937, 18.013], [9.549, 9.45, 11.592]]}, "structure_after_r2SCAN": {"cell_angstrom": [10.5, 10.5, 28.0], "elements": "O O O O Si O O Si Si Si O O Si O O O O Si Si O O O O O Si Si O Si O O O O O Si Si Si O Si Si Si Si O O O O O O Si O O O O O O O O O O Si Si Si O O Si O O Si O O O Si O O O O O Hf O O Hf O O O O Hf O O O O O O O Hf O Hf O Hf O O Hf O O Hf Hf Hf Hf O Hf Hf O O Hf O O Hf O O O O O O Hf Hf O Hf O O O O O Hf Hf Hf O O Hf O Hf O O Hf O O O Th Th O O Th O O O O Th O O", "tags": "101101000001100010010001011001010111111110001101100101011110111010010001211112222122122111112211122211121112211212122121211121121212222212211222111111111111", "positions_angstrom": [[2.128, 7.896, 9.579], [8.428, 9.501, 7.338], [1.132, 2.795, 9.562], [1.018, 5.829, 13.58], [6.46, 1.243, 5.862], [8.686, 6.919, 11.74], [7.334, 5.438, 5.579], [0.918, 10.482, 6.376], [5.293, 10.36, 8.107], [8.407, 6.592, 6.037], [3.147, 2.494, 5.945], [0.56, 5.797, 16.226], [8.939, 8.103, 10.707], [2.041, 4.934, 5.915], [6.105, 4.55, 7.829], [6.341, 0.931, 7.454], [5.444, 0.1, 9.678], [0.314, 2.493, 8.189], [7.405, 8.448, 8.034], [0.873, 10.308, 10.053], [0.814, 1.424, 7.098], [8.409, 8.034, 5.207], [5.873, 8.886, 7.645], [4.807, 5.259, 9.997], [0.693, 5.272, 6.783], [5.163, 2.55, 12.998], [5.241, 1.413, 11.82], [3.574, 0.929, 5.99], [9.287, 2.164, 8.582], [4.855, 2.645, 9.471], [3.861, 0.274, 7.466], [6.516, 2.278, 13.842], [2.281, 0.068, 5.478], [1.029, 9.022, 9.143], [2.354, 6.642, 13.146], [0.669, 4.9, 14.86], [-0.105, 1.977, 16.697], [1.106, 6.6, 9.541], [8.77, 2.362, 10.115], [8.241, 7.174, 13.346], [-0.033, 0.138, 11.396], [7.872, 6.982, 7.529], [10.147, 10.115, 5.428], [5.003, 0.852, 5.192], [7.182, 8.395, 13.355], [10.289, 7.792, 9.622], [0.218, 3.897, 7.448], [5.711, 1.583, 10.316], [1.232, 3.216, 12.143], [9.927, 5.966, 6.012], [1.153, 6.205, 8.01], [5.454, 6.55, 12.312], [7.592, 0.254, 5.202], [1.834, 8.148, 12.894], [3.555, 4.084, 7.956], [7.193, 2.214, 10.202], [3.023, 5.839, 11.853], [3.451, 6.586, 14.33], [0.592, 3.765, 10.813], [6.264, 4.364, 6.197], [4.585, 5.434, 11.606], [9.355, 1.203, 11.044], [0.877, 5.367, 10.477], [4.898, 4.13, 8.869], [9.443, 3.723, 10.688], [6.743, 2.852, 5.747], [3.355, 4.049, 6.33], [9.792, 4.116, 14.54], [0.94, 9.397, 7.58], [4.732, 4.597, 5.642], [8.635, 9.6, 5.729], [7.77, 8.48, 9.644], [4.079, 9.095, 20.656], [4.804, 0.052, 15.074], [7.524, 5.834, 13.944], [5.002, 1.83, 17.28], [5.439, 6.28, 14.344], [6.848, 0.348, 22.416], [1.55, 9.093, 20.45], [0.308, 2.095, 22.038], [6.848, 7.351, 22.428], [5.4, 4.524, 15.386], [6.848, 3.844, 22.422], [4.405, 3.849, 22.465], [9.244, 0.477, 17.03], [4.405, 7.343, 22.467], [4.084, 2.097, 20.651], [7.998, 7.335, 18.781], [2.642, 0.284, 18.654], [7.895, 3.776, 18.862], [2.844, 3.854, 18.776], [2.531, 8.974, 16.565], [5.553, 2.096, 22.045], [9.327, 9.094, 20.659], [3.948, 3.737, 16.966], [7.727, 9.172, 16.727], [3.598, 0.405, 16.63], [4.406, 0.348, 22.467], [6.799, 5.604, 20.467], [5.552, 9.095, 22.048], [7.828, 5.462, 16.709], [3.213, 5.675, 16.981], [6.6, 8.946, 18.393], [0.303, 5.596, 22.041], [6.653, 2.219, 18.361], [1.321, 9.155, 18.35], [7.633, 1.865, 16.595], [2.965, 7.345, 20.936], [5.548, 5.596, 22.048], [2.792, 7.515, 18.801], [9.463, 7.606, 14.344], [8.212, 7.347, 20.95], [-0.038, 9.22, 16.68], [6.798, 9.097, 20.463], [6.796, 5.521, 18.435], [4.082, 5.597, 20.648], [9.66, 3.849, 22.469], [5.494, 4.057, 18.2], [1.601, 7.349, 22.414], [2.61, 2.225, 16.826], [9.328, 5.599, 20.655], [1.52, 5.57, 18.281], [3.984, 7.592, 17.054], [0.295, 7.27, 18.404], [2.968, 3.847, 20.933], [5.537, 7.704, 15.647], [3.764, 2.319, 13.727], [1.555, 2.098, 20.45], [5.522, 7.115, 18.311], [1.602, 3.842, 22.407], [1.155, 2.204, 18.272], [2.97, 0.346, 20.933], [8.216, 3.848, 20.948], [9.661, 0.347, 22.468], [9.331, 2.099, 20.655], [0.307, 9.093, 22.04], [7.671, 0.361, 18.749], [8.218, 0.347, 20.945], [1.601, 0.343, 22.404], [2.015, 0.566, 14.997], [1.858, 2.208, 13.838], [1.552, 5.602, 20.454], [9.659, 7.344, 22.472], [6.804, 2.101, 20.461], [0.694, 9.384, 14.445], [6.822, 10.116, 14.745], [0.343, 4.025, 18.415], [0.047, 0.325, 18.642], [9.271, 7.221, 16.769], [0.81, 0.521, 12.682], [9.117, 0.096, 14.886], [1.855, 3.81, 14.982], [5.068, 4.013, 12.282], [7.744, 3.723, 15.19], [4.896, 9.532, 17.65], [9.578, 9.284, 11.607]]}, "run_times": ["melt and quench of 2 cells with the learned potential PET-MAD, 64 runs (156 atoms): 2,173 to 4,870 s each on 4 vCPUs (AMD EPYC, Intel Xeon).", "r²SCAN relaxation, 128 runs (156 atoms): 116 to 802 s each on 16 vCPUs (AMD EPYC, Intel Xeon).", "HSE06 single point, 4 runs (156 atoms): 356 to 681 s each on 16 vCPUs (AMD EPYC, Intel Xeon)."]}